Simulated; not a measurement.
{"formula": "Sc3ZrAs4", "space_group": "Cmmm", "property": "electric field gradients and quadrupole couplings", "method": {"name": "r²SCAN", "program": "dft", "known_error": "In our tests on 74 crystals, 83 quadrupole couplings of various elements lay typically 10% from the measured ones, and within 25% four times in five, though small ones can be far off."}, "notes": ["The gradients are for atoms at rest. Vzz is the tensor's principal value of largest size. A coupling is the size of eQVzz/h, for the isotope's tabulated quadrupole moment Q (Stone, IAEA, INDC(NDS)-0833, 2021). A site's number counts its element's sites in the structure's order."], "caution": "Some of these results are doubtful; see the notes after them.", "values": {"sites": {"Sc1": {"Vzz_1e21_V_per_m2": 0.29, "asymmetry": 0.5, "isotope": "45Sc", "quadrupole_coupling_size_MHz": 1.53, "highest_NQR_line_MHz": 0.319}, "Sc2": {"Vzz_1e21_V_per_m2": 0.28, "asymmetry": 0.76, "isotope": "45Sc", "quadrupole_coupling_size_MHz": 1.48, "highest_NQR_line_MHz": 0.297}, "Zr": {"Vzz_1e21_V_per_m2": 0.77, "asymmetry": 0.34, "isotope": "91Zr", "quadrupole_coupling_size_MHz": 3.29, "highest_NQR_line_MHz": 0.964}, "As1": {"Vzz_1e21_V_per_m2": 0.12, "asymmetry": 0.92, "Vzz_axis": "along c", "isotope": "75As", "quadrupole_coupling_size_MHz": 0.906, "highest_NQR_line_MHz": 0.513}, "As2": {"Vzz_1e21_V_per_m2": -0.09, "asymmetry": 0.8, "Vzz_axis": "along b (along its bonds to Sc and Zr)", "isotope": "75As", "quadrupole_coupling_size_MHz": 0.647, "highest_NQR_line_MHz": 0.356}}}, "structure": {"cell": {"a": 7.738, "b": 10.919, "c": 3.862}, "sites": [["Sc", "2a", 0, 0, 0], ["Sc", "4f", 0.25, 0.25, 0.5], ["Zr", "2b", 0.5, 0, 0], ["As", "4h", 0.2492, 0, 0.5], ["As", "4i", 0, 0.2498, 0]], "relaxed_in": "r²SCAN", "starting_structure": "a calculated one from the Alexandria database"}, "ground_state": {"method": "r²SCAN", "program": "dft", "energy_above_hull_meV_per_atom": 1, "magnetic_order": "none"}, "notes_on_the_results": {"notes": ["At As1, a coarser mesh of k-points changes the gradient by 29%.", "At As2, a coarser mesh of k-points changes the gradient by 6%.", "By Löwdin's projections, As1's p orbital along the axis of Vzz holds 1.35 electrons, and the two across it 1.36 each on average; As2's p orbital along the axis of Vzz holds 1.37 electrons, and the two across it 1.38 each on average. These counts move charge from anions to cations, so they compare only between sites with like neighbours, and to about 0.03 electron. In our tests an imbalance of under 0.2 electron followed the gradient poorly.", "At Sc1, Sc2 and Zr, a coarser mesh of k-points may change the gradient by up to a quarter, or by 0.04 × 10²¹ V/m² where it is small.", "Where the asymmetry is near 1, Vzz's sign and axis say little."]}, "run_times": {"this_property": ["r²SCAN single point with electric field gradients, 2 runs (8 atoms): 11 s (1,152 k-points) and 24 s (2,448 k-points) on 16 vCPUs (AMD EPYC).", "r²SCAN single point (8 atoms, 600 k-points): 39 s on 4 vCPUs (Intel Xeon).", "Together these used 12 vCPU-minutes."]}}